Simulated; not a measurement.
{"formula": "Bi2S3", "space_group": "Pnma", "property": "point defect", "of": {"defect": "N on S's site", "site": ["S", "4c", 0.2141, 0.25, 0.3067]}, "method": {"name": "HSE06 supercell at one k-point, with the atoms held where r²SCAN+rVV10 left them after a search in PBEsol, and corrected for its size", "program": "VASP 6.6.1, with our DFT code for the band gap and the permittivities, and pydefect 0.10.1 for the correction", "known_error": "Only two deep acceptors' levels were checked, which were 0.06 and 0.13 eV deeper than measured."}, "notes": ["Charges from +3 to −1 were calculated, in a supercell of 60 atoms whose images lie 11.1 Å apart. There, at one mean-value k-point, away from Γ, VASP relaxed 17 defect structures with PBEsol, and then, with r²SCAN+rVV10, the best at each charge that the defect held. A relaxation stops, often at its first step in the second functional, once it is predicted to gain under 4 meV more in the first or 8 meV in the second, and that gain is counted. One that runs out of steps may have up to 50 meV left. The size correction (after Kumagai and Oba) uses a static permittivity of 19 to 95 by axis. Of three sites it is on the one that is lowest at a charge of −1, by 0.11 and 0.21 eV in PBEsol. Its other charges were started only there, and on another site its levels may differ.", "Each charge's spin was chosen in PBEsol, at a k-point that splits degenerate levels, so a higher one may be the true one. Only the nearest neighbours are listed, so longer bonds may be left out.", "The remaining notes are on the crystal's structure and ground state.", "Without spin–orbit coupling, the gap in r²SCAN+rVV10 of a compound of Pb, Bi or Po can be far wider than the real one, as it is in PbTe and Bi₂Te₃.", "With spin–orbit coupling a gap in r²SCAN+rVV10 is usually too narrow, so it needn't be nearer the real one than the gap without."], "caution": "Some of these results are doubtful; see the notes after them.", "structure": {"cell": {"a": 11.361, "b": 3.987, "c": 11.076}, "sites": [["Bi", "4c", 0.0133, 0.25, 0.1743], ["Bi", "4c", 0.3393, 0.25, 0.9672], ["S", "4c", 0.0491, 0.25, 0.6286], ["S", "4c", 0.2141, 0.25, 0.3067], ["S", "4c", 0.3784, 0.25, 0.5572]], "relaxed_in": "r²SCAN+rVV10", "starting_structure": "a measured one from the Crystallography Open Database"}, "values": {"host_band_gap_eV": 1.99, "stable_charges": [3, 2, 1, -1], "transition_levels": [{"charges": "+3/+2", "above_valence_band_eV": 0.74, "below_conduction_band_eV": 1.25}, {"charges": "+2/+1", "above_valence_band_eV": 0.79, "below_conduction_band_eV": 1.2}, {"charges": "+1/-1", "above_valence_band_eV": 0.94, "below_conduction_band_eV": 1.05}]}, "ground_state": {"method": "r²SCAN+rVV10", "program": "our DFT code", "energy_above_hull_meV_per_atom": 0, "magnetic_order": "none"}, "notes_on_the_results": {"notes": ["VASP then ran HSE06 on six of the defect's structures and on the perfect cell, with the atoms held. Those are the states that were stable in r²SCAN or might become so, and the hybrid hasn't tested any other charge. The valence-band top is the perfect cell's highest level, moved by r²SCAN's step from its k-point to the true top, and the gap of 2.0 eV is HSE06's by our DFT code. These values leave out spin–orbit coupling, which narrows the ground state's gap by 0.47 eV.", "As the Fermi level rises through the gap, the defect's charge goes from +3 to +2, then +1, then −1. (+3/+2) lies 0.74 eV above the valence-band top and 1.25 eV below the conduction-band bottom. (+2/+1) lies 0.79 eV above the valence-band top and 1.20 eV below the conduction-band bottom. (+1/−1) lies 0.94 eV above the valence-band top and 1.05 eV below the conduction-band bottom. It takes more than one electron at once (negative U), and there the charge 0 lies 0.47 eV higher.", "Counting from the valence-band top, the study from r²SCAN+rVV10's energies, in the same gap, has (+3/+2) at 0.75 eV; (+2/+1) at 0.78 eV; (+1/−1) at 0.84 eV.", "At a charge of −1, it has 3 Bi at 2.22 to 2.24 Å, where S had 3 Bi at 2.71 to 2.74 Å, and lies 0.5 Å off the site. At a charge of +1, it has 1 S at 1.71 Å and 2 Bi at 2.30 Å, where S had 3 Bi at 2.71 to 2.74 Å, and lies 1.2 Å off the site, and one S atom has moved 0.7 Å towards the defect's site. At a charge of +2, with one unpaired electron and 57% of the atoms' spin on one N, it has 1 S at 1.64 Å and 2 Bi at 2.34 to 2.39 Å, where S had 3 Bi at 2.71 to 2.74 Å, and lies 1.5 Å off the site. At a charge of +3, with two unpaired electrons and 77% of the atoms' spin on one N and one S, it has 1 S at 1.56 Å and 2 Bi at 2.40 to 2.66 Å, where S had 3 Bi at 2.71 to 2.74 Å, and lies 1.4 Å off the site, and one S atom has moved 0.9 Å towards the defect's site.", "The charge +2 is stable by only 0.03 eV, which is within this method's error, so it may not be stable at all.", "The remaining notes are on the crystal's structure and ground state.", "Only estimates put some other structures of this formula higher, so one may still be lower. They rest partly on a stored DFT result in ABINIT's r²SCAN, shifted by a fit to the scale of our DFT code's r²SCAN+rVV10, and partly on a structure that a learned potential relaxed, and DFT didn't."]}, "run_times": {"this_property": ["Our DFT code, r²SCAN single point, 2 runs (20 atoms): 8 s (20 k-points) and 15 s (90 k-points) on 4 vCPUs (AMD EPYC).", "Our DFT code, r²SCAN single point with band energies, 3 runs (20 atoms, 20 k-points): from 5 s (bands at 22 k-points) to 7 s (bands at 44 k-points) on 16 vCPUs (AMD EPYC), summing to 19 s.", "Our DFT code, r²SCAN single point with band energies, 3 runs (20 atoms): from 9 s (20 k-points, bands at 10 k-points) to 18 s (48 k-points, bands at 4 k-points) on 4 vCPUs (AMD EPYC), summing to 36 s.", "Our DFT code, HSE06 single point with band energies (20 atoms, 24 k-points, bands at 5 k-points): 73 s on 32 vCPUs (AMD EPYC).", "Our DFT code, r²SCAN DFPT Γ-point phonons, permittivity and Born charges with their ground state (20 atoms, 32 k-points, 108-point k-mesh for the density and further k-points of its own for the field's response): 1.8 min on 16 vCPUs (AMD EPYC).", "pydefect, finite-size charge corrections, 27 runs: 2 to 3 s each on 4 vCPUs, summing to 62 s.", "Its runs, timed or not, include those on the perfect crystal, and the semilocal search for the defect's structures."]}}